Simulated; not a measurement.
{"formula": "C11H15NO4", "space_group": "P2_1", "property": "orbital make-up of the electronic states", "method": {"name": "r²SCAN+rVV10, with Löwdin's projections of the states", "program": "our DFT code", "known_error": "In our tests on 61 crystals, our DFT code and VASP agreed within 0.05 eV on a centre and 1 point on a share nine times in ten, but another choice of orbitals often changes a share by 10 to 60% of itself, and typically moves a centre by 0.1 eV, or by 0.3 for an early metal's d and 0.7 for a metal's p."}, "notes": ["Our DFT code projects the states on free atoms' orbitals, made orthogonal by Löwdin's method, and our own script averages over energy, so counts and shares are approximate.", "A shell's centre is the mean energy of the middle 80% of its filled states, over all its element's atoms, and its marks are the means around their 10% and 90% points. Its count includes its share of the bonds, so a formally empty shell has one too.", "Energies are from the valence-band top, and states are counted down to −12 eV. A shell may have gaps between its marks, so its centre is a mean and needn't be a level. Weight in a distant band can pull a mark far out, and the centre too.", "The shares of the highest filled and the lowest empty state are means over any states that are degenerate with them. Those within 0.3 eV can differ, since a flatter band nearby can outweigh that state.", "The rest of the states lies in shells that aren't named, such as most elements' outer s, or in no orbital, as between the atoms.", "The remaining notes are on the crystal's structure and ground state.", "In a crystal of molecules, the gap in r²SCAN+rVV10 was typically 35 to 45% narrower than by G₀W₀ in our tests."], "caution": "Some of these results are doubtful; see the notes after them.", "structure": {"cell": {"a": 6.641, "b": 7.67, "c": 10.57, "beta": 98.99}, "sites": [["C", "2a", 0.0221, -0.0018, 0.057], ["C", "2a", 0.0624, 0.5959, 0.739], ["C", "2a", 0.108, 0.5, 0.8525], ["C", "2a", 0.1192, 0.195, 0.281], ["C", "2a", 0.2033, 0.0935, 0.0799], ["C", "2a", 0.2015, 0.5928, 0.6408], ["C", "2a", 0.2517, 0.1911, 0.1906], ["C", "2a", 0.2959, 0.6942, 0.2683], ["C", "2a", 0.3083, 0.0529, 0.7269], ["C", "2a", 0.4079, 0.6916, 0.1544], ["C", "2a", 0.4099, 0.0441, 0.6085], ["H", "2a", 0.0159, 0.4221, 0.0299], ["H", "2a", 0.0496, 0.2788, 0.4349], ["H", "2a", 0.2005, 0.5788, 0.2709], ["H", "2a", 0.2029, 0.8112, 0.2683], ["H", "2a", 0.2086, 0.9407, 0.7301], ["H", "2a", 0.2491, 0.4268, 0.8683], ["H", "2a", 0.2173, 0.1728, 0.7259], ["H", "2a", 0.307, 0.0907, 0.0102], ["H", "2a", 0.2997, 0.6784, 0.0662], ["H", "2a", 0.2993, 0.0526, 0.5211], ["H", "2a", 0.3592, 0.6858, 0.4641], ["H", "2a", 0.3909, 0.2665, 0.2074], ["H", "2a", 0.4924, 0.8137, 0.1512], ["H", "2a", 0.4728, 0.3093, 0.6051], ["H", "2a", 0.4996, 0.9253, 0.6076], ["O", "2a", 0.1682, 0.2948, 0.3863], ["O", "2a", 0.1561, 0.6958, 0.5445], ["O", "2a", 0.3536, 0.4952, 0.6552], ["O", "2a", 0.4566, 0.0465, 0.8398], ["N", "2a", 0.4459, 0.6931, 0.3892]], "relaxed_in": "r²SCAN+rVV10", "starting_structure": "a measured one from the Crystallography Open Database"}, "values": {"filled_shells": {"C 2p": {"electrons_per_atom": 2.7, "centre_eV": -5.05, "lower_mark_eV": -9.2, "upper_mark_eV": -1.2}, "H 1s": {"electrons_per_atom": 0.6, "centre_eV": -5.84, "lower_mark_eV": -10.1, "upper_mark_eV": -2.9}, "O 2p": {"electrons_per_atom": 4.7, "centre_eV": -3.56, "lower_mark_eV": -7.9, "upper_mark_eV": -0.7}, "N 2p": {"electrons_per_atom": 3.6, "centre_eV": -7.29, "lower_mark_eV": -10.8, "upper_mark_eV": -3.6}}, "shares_within_0.3_eV_of_the_valence_band_top_percent": {"C 2p": 71, "O 2p": 27, "the rest": 1}, "shares_within_0.3_eV_of_the_conduction_band_bottom_percent": {"C 2p": 78, "O 2p": 15, "H 1s": 1, "the rest": 5}, "shares_of_the_highest_filled_state_percent": {"C 2p": 71, "O 2p": 27, "the rest": 1}, "shares_of_the_lowest_empty_state_percent": {"C 2p": 79, "O 2p": 14, "H 1s": 1, "the rest": 6}}, "ground_state": {"method": "r²SCAN+rVV10", "program": "our DFT code", "energy_above_hull_meV_per_atom": 163, "magnetic_order": "none"}, "notes_on_the_results": {"notes": ["What a shell has below the lowest energy that is counted, as in the 2s bands of N, O and F, is left out, so its count can be short. That limit may run through a band here, so the marks and centres of H 1s and N 2p may depend on it.", "The remaining notes are on the crystal's structure and ground state.", "Its volume ends 6% smaller than in the measured structure from which it began. The calculation leaves out thermal and zero-point expansion."]}, "run_times": {"this_property": ["Our DFT code, r²SCAN+rVV10 single point with density of states (62 atoms, 48 k-points, 432-point k-mesh for the density of states): 3.0 min on 16 vCPUs (AMD EPYC)."]}}